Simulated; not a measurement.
{"formula": "Yb2Ni3B6", "space_group": "Cmmm", "property": "magnetic ground state among collinear orders", "method": {"name": "r²SCAN", "program": "dft", "known_error": "On compounds of Ce, Yb and the actinides in our tests, it told rightly whether a magnet has a net moment or is an antiferromagnet in 29 of 41, and gave moments to 30 of 43 that have no magnetic order."}, "notes": ["The moments are spins alone, and a site's is that within a sphere whose radius is about 0.4 of its atom's shortest bond.", "The values with spin–orbit coupling rest on a further run, with no atom moved and the spins started along c. All the others leave it out.", "r²SCAN binds trivalent Yb too weakly, by about 0.6 eV for each Yb atom beyond its usual error, and divalent YbCl₂ by 0.4, in our tests against measurement. It also puts Yb's filled 4f levels too high, which narrows the gap of a compound of divalent Yb or closes it."], "caution": "Some of these results are doubtful; see the notes after them.", "structure": {"cell": {"a": 7.638, "b": 8.638, "c": 3.411}, "sites": [["Yb", "4i", 0, 0.2233, 0], ["Ni", "2c", 0.5, 0, 0.5], ["Ni", "4g", 0.2763, 0, 0], ["B", "4h", 0.1136, 0, 0.5], ["B", "8q", 0.2352, 0.35, 0.5]], "relaxed_in": "r²SCAN", "starting_structure": "a measured one from the Crystallography Open Database"}, "values": {"magnetic_order": "antiferromagnetic", "kind_of_order_is_decided_in_this_method": false, "net_moment_μB_per_formula_unit": 0.0, "site_moments_μB": {"Yb": [0.43, -0.43]}, "with_spin_orbit": {"sizes_of_spin_moments_μB": {"Yb": 0.25}}, "without_it_on_the_same_k_points": {"sizes_of_spin_moments_μB": {"Yb": 0.44}}, "list_of_orders": [{"order": "the ground state's order (spins opposed in all of the Yb–Yb pairs at 3.41 Å and all at 3.85 Å)", "energy_meV_per_magnetic_atom": -0.6}, {"order": "parallel spins", "energy_meV_per_magnetic_atom": 0}, {"order": "spins opposed in none of the Yb–Yb pairs at 3.41 Å and all at 3.85 Å", "energy_meV_per_magnetic_atom": 0.3}, {"order": "spins opposed in all of the Yb–Yb pairs at 3.41 Å and 2/3 at 3.85 Å", "energy_meV_per_magnetic_atom": 0.3}]}, "ground_state": {"method": "r²SCAN", "program": "dft", "energy_above_hull_meV_per_atom": 15}, "notes_on_the_results": {"notes": ["By their coarse meshes of k-points, the list's energies can be several meV off.", "The magnetic order is undecided, since the lowest states are too close to rank with confidence. One of them has a net moment of 0.9 μB per formula unit, and the values are for another. Spins are opposed in all of the Yb–Yb pairs at 3.41 Å and in all at 3.85 Å. DFT often gives a metal weak moments that the real one lacks, so this one's may not be real.", "This is the lowest state found from 13 collinear starts. The list's distances and energies, per Yb, are from rougher runs with fewer k-points, on the structure relaxed from parallel spins. With the full k-points, and relaxed only where that promised a gain, this state lies 1.0 meV per Yb below parallel spins. Relaxing this order promised next to no gain, so its structure is the one to which the parallel start relaxed. The list leaves out further states, from +0.7 up.", "Spin–orbit coupling takes the ground state's density of states at the Fermi level from 0.89 to 1.31 per eV per atom. So large a change may come from a sharp peak, and is then unreliable."]}}